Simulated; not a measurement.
{"series": "NH₃ splitting across the bonds of organosilicate glass (SiCOH) with one methyl group to three Si", "what_changes": "the bond", "about": "These values are gathered from the members' own records, and the series may have further members that aren't given here. A pair of members is compared in the methods that have both. The methods disagree on it if two put it in opposite orders, each by more than any stated margin, and it's otherwise too close to tell if one is within that margin. Signs are counted likewise. A percentage is null where the mean size is within the margin. Agreement between methods doesn't show that they're right.", "quantities": [{"quantity": "the lowest top over the free gas, in eV", "methods_and_checks": ["Plane-wave PAW DFT in VASP 6.6.1, at Γ, in periodic amorphous cells with no surface, which a learned potential quenched or annealed and DFT relaxed. The learned potential PET-MAD searched the bonds, and r²SCAN+rVV10 repeated a few. The other methods are single points at its structures. A molecule H–Y splits across a bond M–X, to give M–Y and X–H. It reacts, with no second one to help it, and energies have no zero-point term. A top is a path's highest saddle, and its barrier counts from the lowest minimum found before it, inside the film. A lowest value is among the few bonds that DFT repeated, and a typical one is a mean over about three near the potential's median. Energies over the free gas include the strain of making room in a cell of fixed volume, which a surface would spare, and which can outweigh the bonds' own energies in a dense film or for a large molecule. At a metal, Y usually ends among several cations, of which M is only one and needn't be the nearest, so a film's different bonds can give much the same products. In a silicate X may have no second Si, so that the reaction there cuts no bridge between two Si. These reactions missed our thin check against measurements: the lowest energies of reaction were about 1.1 eV (530%) too low, the measured ones lay between our lowest and typical ones, and one of three orders was wrong. In small molecules all four functionals put such tops about 0.2 eV (15%) under CCSD(T)'s, so their agreement doesn't bound the error. A typical value is also unsure by about 0.2 eV (11 to 27%), from the choice of bonds. In films with a metal, a harder search moved values by up to 0.4 eV (about half their size), and a large molecule's typical ones by far more."], "members": [{"member": "Si–CH₃", "r²SCAN+rVV10": 1.83, "r²SCAN": 2.04, "rev-vdW-DF2": 1.88, "PBE0-D3(BJ)": 1.89}, {"member": "Si–O", "r²SCAN+rVV10": 0.55, "r²SCAN": 0.77, "rev-vdW-DF2": 0.56, "PBE0-D3(BJ)": 0.56}], "agreement": {"margin": 0.1, "all methods": {"on_each_member's_sign": {"agree": 2, "disagree": 0}, "on_each_pair's_order": {"agree": 1, "disagree": 0}}, "r²SCAN against r²SCAN+rVV10": {"on_each_member's_sign": {"agree": 2, "disagree": 0}, "on_each_pair's_order": {"agree": 1, "disagree": 0}, "mean_difference": 0.215, "mean_absolute_difference_as_percent_of_the_mean_size": 18.1, "mean_absolute_difference_in_changes_between_members_as_percent_of_their_mean_size": 0.8}, "rev-vdW-DF2 against r²SCAN+rVV10": {"on_each_member's_sign": {"agree": 2, "disagree": 0}, "on_each_pair's_order": {"agree": 1, "disagree": 0}, "mean_difference": 0.03, "mean_absolute_difference_as_percent_of_the_mean_size": 2.5, "mean_absolute_difference_in_changes_between_members_as_percent_of_their_mean_size": 3.1}, "PBE0-D3(BJ) against r²SCAN+rVV10": {"on_each_member's_sign": {"agree": 2, "disagree": 0}, "on_each_pair's_order": {"agree": 1, "disagree": 0}, "mean_difference": 0.035, "mean_absolute_difference_as_percent_of_the_mean_size": 2.9, "mean_absolute_difference_in_changes_between_members_as_percent_of_their_mean_size": 3.9}}}, {"quantity": "the barrier at the bond with the lowest top, in eV", "methods_and_checks": ["Plane-wave PAW DFT in VASP 6.6.1, at Γ, in periodic amorphous cells with no surface, which a learned potential quenched or annealed and DFT relaxed. The learned potential PET-MAD searched the bonds, and r²SCAN+rVV10 repeated a few. The other methods are single points at its structures. A molecule H–Y splits across a bond M–X, to give M–Y and X–H. It reacts, with no second one to help it, and energies have no zero-point term. A top is a path's highest saddle, and its barrier counts from the lowest minimum found before it, inside the film. A lowest value is among the few bonds that DFT repeated, and a typical one is a mean over about three near the potential's median. Energies over the free gas include the strain of making room in a cell of fixed volume, which a surface would spare, and which can outweigh the bonds' own energies in a dense film or for a large molecule. At a metal, Y usually ends among several cations, of which M is only one and needn't be the nearest, so a film's different bonds can give much the same products. In a silicate X may have no second Si, so that the reaction there cuts no bridge between two Si. These reactions missed our thin check against measurements: the lowest energies of reaction were about 1.1 eV (530%) too low, the measured ones lay between our lowest and typical ones, and one of three orders was wrong. In small molecules all four functionals put such tops about 0.2 eV (15%) under CCSD(T)'s, so their agreement doesn't bound the error. A typical value is also unsure by about 0.2 eV (11 to 27%), from the choice of bonds. In films with a metal, a harder search moved values by up to 0.4 eV (about half their size), and a large molecule's typical ones by far more."], "members": [{"member": "Si–CH₃", "r²SCAN+rVV10": 1.9, "r²SCAN": 1.87, "rev-vdW-DF2": 1.91, "PBE0-D3(BJ)": 1.88}, {"member": "Si–O", "r²SCAN+rVV10": 0.98, "r²SCAN": 1.02, "rev-vdW-DF2": 0.96, "PBE0-D3(BJ)": 0.98}], "agreement": {"margin": 0.1, "all methods": {"on_each_member's_sign": {"agree": 2, "disagree": 0}, "on_each_pair's_order": {"agree": 1, "disagree": 0}}, "r²SCAN against r²SCAN+rVV10": {"on_each_member's_sign": {"agree": 2, "disagree": 0}, "on_each_pair's_order": {"agree": 1, "disagree": 0}, "mean_difference": 0.005, "mean_absolute_difference_as_percent_of_the_mean_size": 2.4, "mean_absolute_difference_in_changes_between_members_as_percent_of_their_mean_size": 7.6}, "rev-vdW-DF2 against r²SCAN+rVV10": {"on_each_member's_sign": {"agree": 2, "disagree": 0}, "on_each_pair's_order": {"agree": 1, "disagree": 0}, "mean_difference": -0.005, "mean_absolute_difference_as_percent_of_the_mean_size": 1.0, "mean_absolute_difference_in_changes_between_members_as_percent_of_their_mean_size": 3.3}, "PBE0-D3(BJ) against r²SCAN+rVV10": {"on_each_member's_sign": {"agree": 2, "disagree": 0}, "on_each_pair's_order": {"agree": 1, "disagree": 0}, "mean_difference": -0.01, "mean_absolute_difference_as_percent_of_the_mean_size": 0.7, "mean_absolute_difference_in_changes_between_members_as_percent_of_their_mean_size": 2.2}}}, {"quantity": "the lowest energy of reaction, in eV", "methods_and_checks": ["Plane-wave PAW DFT in VASP 6.6.1, at Γ, in periodic amorphous cells with no surface, which a learned potential quenched or annealed and DFT relaxed. The learned potential PET-MAD searched the bonds, and r²SCAN+rVV10 repeated a few. The other methods are single points at its structures. A molecule H–Y splits across a bond M–X, to give M–Y and X–H. It reacts, with no second one to help it, and energies have no zero-point term. A top is a path's highest saddle, and its barrier counts from the lowest minimum found before it, inside the film. A lowest value is among the few bonds that DFT repeated, and a typical one is a mean over about three near the potential's median. Energies over the free gas include the strain of making room in a cell of fixed volume, which a surface would spare, and which can outweigh the bonds' own energies in a dense film or for a large molecule. At a metal, Y usually ends among several cations, of which M is only one and needn't be the nearest, so a film's different bonds can give much the same products. In a silicate X may have no second Si, so that the reaction there cuts no bridge between two Si. These reactions missed our thin check against measurements: the lowest energies of reaction were about 1.1 eV (530%) too low, the measured ones lay between our lowest and typical ones, and one of three orders was wrong. In small molecules all four functionals put such tops about 0.2 eV (15%) under CCSD(T)'s, so their agreement doesn't bound the error. A typical value is also unsure by about 0.2 eV (11 to 27%), from the choice of bonds. In films with a metal, a harder search moved values by up to 0.4 eV (about half their size), and a large molecule's typical ones by far more."], "members": [{"member": "Si–CH₃", "r²SCAN+rVV10": -0.86, "r²SCAN": -0.89, "rev-vdW-DF2": -0.8, "PBE0-D3(BJ)": -0.79}, {"member": "Si–O", "r²SCAN+rVV10": -0.2, "r²SCAN": -0.05, "rev-vdW-DF2": -0.2, "PBE0-D3(BJ)": -0.25}], "agreement": {"margin": 0.1, "all methods": {"on_each_member's_sign": {"agree": 1, "disagree": 0, "too_close_to_tell": 1}, "on_each_pair's_order": {"agree": 1, "disagree": 0}}, "r²SCAN against r²SCAN+rVV10": {"on_each_member's_sign": {"agree": 1, "disagree": 0, "too_close_to_tell": 1}, "on_each_pair's_order": {"agree": 1, "disagree": 0}, "mean_difference": 0.06, "mean_absolute_difference_as_percent_of_the_mean_size": 17.0, "mean_absolute_difference_in_changes_between_members_as_percent_of_their_mean_size": 27.3}, "rev-vdW-DF2 against r²SCAN+rVV10": {"on_each_member's_sign": {"agree": 2, "disagree": 0}, "on_each_pair's_order": {"agree": 1, "disagree": 0}, "mean_difference": 0.03, "mean_absolute_difference_as_percent_of_the_mean_size": 5.7, "mean_absolute_difference_in_changes_between_members_as_percent_of_their_mean_size": 9.1}, "PBE0-D3(BJ) against r²SCAN+rVV10": {"on_each_member's_sign": {"agree": 2, "disagree": 0}, "on_each_pair's_order": {"agree": 1, "disagree": 0}, "mean_difference": 0.01, "mean_absolute_difference_as_percent_of_the_mean_size": 11.3, "mean_absolute_difference_in_changes_between_members_as_percent_of_their_mean_size": 18.2}}}, {"quantity": "a typical top over the free gas, in eV", "methods_and_checks": ["Plane-wave PAW DFT in VASP 6.6.1, at Γ, in periodic amorphous cells with no surface, which a learned potential quenched or annealed and DFT relaxed. The learned potential PET-MAD searched the bonds, and r²SCAN+rVV10 repeated a few. The other methods are single points at its structures. A molecule H–Y splits across a bond M–X, to give M–Y and X–H. It reacts, with no second one to help it, and energies have no zero-point term. A top is a path's highest saddle, and its barrier counts from the lowest minimum found before it, inside the film. A lowest value is among the few bonds that DFT repeated, and a typical one is a mean over about three near the potential's median. Energies over the free gas include the strain of making room in a cell of fixed volume, which a surface would spare, and which can outweigh the bonds' own energies in a dense film or for a large molecule. At a metal, Y usually ends among several cations, of which M is only one and needn't be the nearest, so a film's different bonds can give much the same products. In a silicate X may have no second Si, so that the reaction there cuts no bridge between two Si. These reactions missed our thin check against measurements: the lowest energies of reaction were about 1.1 eV (530%) too low, the measured ones lay between our lowest and typical ones, and one of three orders was wrong. In small molecules all four functionals put such tops about 0.2 eV (15%) under CCSD(T)'s, so their agreement doesn't bound the error. A typical value is also unsure by about 0.2 eV (11 to 27%), from the choice of bonds. In films with a metal, a harder search moved values by up to 0.4 eV (about half their size), and a large molecule's typical ones by far more."], "members": [{"member": "Si–CH₃", "note": "It's over 3 bonds.", "r²SCAN+rVV10": 2.1, "r²SCAN": 2.31, "rev-vdW-DF2": 2.04, "PBE0-D3(BJ)": 2.17}, {"member": "Si–O", "note": "It's over 3 bonds.", "r²SCAN+rVV10": 1.66, "r²SCAN": 1.9, "rev-vdW-DF2": 1.62, "PBE0-D3(BJ)": 1.69}], "agreement": {"margin": 0.1, "all methods": {"on_each_member's_sign": {"agree": 2, "disagree": 0}, "on_each_pair's_order": {"agree": 1, "disagree": 0}}, "r²SCAN against r²SCAN+rVV10": {"on_each_member's_sign": {"agree": 2, "disagree": 0}, "on_each_pair's_order": {"agree": 1, "disagree": 0}, "mean_difference": 0.225, "mean_absolute_difference_as_percent_of_the_mean_size": 12.0, "mean_absolute_difference_in_changes_between_members_as_percent_of_their_mean_size": 6.8}, "rev-vdW-DF2 against r²SCAN+rVV10": {"on_each_member's_sign": {"agree": 2, "disagree": 0}, "on_each_pair's_order": {"agree": 1, "disagree": 0}, "mean_difference": -0.05, "mean_absolute_difference_as_percent_of_the_mean_size": 2.7, "mean_absolute_difference_in_changes_between_members_as_percent_of_their_mean_size": 4.5}, "PBE0-D3(BJ) against r²SCAN+rVV10": {"on_each_member's_sign": {"agree": 2, "disagree": 0}, "on_each_pair's_order": {"agree": 1, "disagree": 0}, "mean_difference": 0.05, "mean_absolute_difference_as_percent_of_the_mean_size": 2.7, "mean_absolute_difference_in_changes_between_members_as_percent_of_their_mean_size": 9.1}}}, {"quantity": "a typical barrier, in eV", "methods_and_checks": ["Plane-wave PAW DFT in VASP 6.6.1, at Γ, in periodic amorphous cells with no surface, which a learned potential quenched or annealed and DFT relaxed. The learned potential PET-MAD searched the bonds, and r²SCAN+rVV10 repeated a few. The other methods are single points at its structures. A molecule H–Y splits across a bond M–X, to give M–Y and X–H. It reacts, with no second one to help it, and energies have no zero-point term. A top is a path's highest saddle, and its barrier counts from the lowest minimum found before it, inside the film. A lowest value is among the few bonds that DFT repeated, and a typical one is a mean over about three near the potential's median. Energies over the free gas include the strain of making room in a cell of fixed volume, which a surface would spare, and which can outweigh the bonds' own energies in a dense film or for a large molecule. At a metal, Y usually ends among several cations, of which M is only one and needn't be the nearest, so a film's different bonds can give much the same products. In a silicate X may have no second Si, so that the reaction there cuts no bridge between two Si. These reactions missed our thin check against measurements: the lowest energies of reaction were about 1.1 eV (530%) too low, the measured ones lay between our lowest and typical ones, and one of three orders was wrong. In small molecules all four functionals put such tops about 0.2 eV (15%) under CCSD(T)'s, so their agreement doesn't bound the error. A typical value is also unsure by about 0.2 eV (11 to 27%), from the choice of bonds. In films with a metal, a harder search moved values by up to 0.4 eV (about half their size), and a large molecule's typical ones by far more."], "members": [{"member": "Si–CH₃", "note": "It's over 3 bonds.", "r²SCAN+rVV10": 2.46, "r²SCAN": 2.48, "rev-vdW-DF2": 2.35, "PBE0-D3(BJ)": 2.51}, {"member": "Si–O", "note": "It's over 3 bonds.", "r²SCAN+rVV10": 1.48, "r²SCAN": 1.5, "rev-vdW-DF2": 1.39, "PBE0-D3(BJ)": 1.48}], "agreement": {"margin": 0.1, "all methods": {"on_each_member's_sign": {"agree": 2, "disagree": 0}, "on_each_pair's_order": {"agree": 1, "disagree": 0}}, "r²SCAN against r²SCAN+rVV10": {"on_each_member's_sign": {"agree": 2, "disagree": 0}, "on_each_pair's_order": {"agree": 1, "disagree": 0}, "mean_difference": 0.02, "mean_absolute_difference_as_percent_of_the_mean_size": 1.0, "mean_absolute_difference_in_changes_between_members_as_percent_of_their_mean_size": 0.0}, "rev-vdW-DF2 against r²SCAN+rVV10": {"on_each_member's_sign": {"agree": 2, "disagree": 0}, "on_each_pair's_order": {"agree": 1, "disagree": 0}, "mean_difference": -0.1, "mean_absolute_difference_as_percent_of_the_mean_size": 5.1, "mean_absolute_difference_in_changes_between_members_as_percent_of_their_mean_size": 2.0}, "PBE0-D3(BJ) against r²SCAN+rVV10": {"on_each_member's_sign": {"agree": 2, "disagree": 0}, "on_each_pair's_order": {"agree": 1, "disagree": 0}, "mean_difference": 0.025, "mean_absolute_difference_as_percent_of_the_mean_size": 1.3, "mean_absolute_difference_in_changes_between_members_as_percent_of_their_mean_size": 5.1}}}, {"quantity": "a typical energy of reaction, in eV", "methods_and_checks": ["Plane-wave PAW DFT in VASP 6.6.1, at Γ, in periodic amorphous cells with no surface, which a learned potential quenched or annealed and DFT relaxed. The learned potential PET-MAD searched the bonds, and r²SCAN+rVV10 repeated a few. The other methods are single points at its structures. A molecule H–Y splits across a bond M–X, to give M–Y and X–H. It reacts, with no second one to help it, and energies have no zero-point term. A top is a path's highest saddle, and its barrier counts from the lowest minimum found before it, inside the film. A lowest value is among the few bonds that DFT repeated, and a typical one is a mean over about three near the potential's median. Energies over the free gas include the strain of making room in a cell of fixed volume, which a surface would spare, and which can outweigh the bonds' own energies in a dense film or for a large molecule. At a metal, Y usually ends among several cations, of which M is only one and needn't be the nearest, so a film's different bonds can give much the same products. In a silicate X may have no second Si, so that the reaction there cuts no bridge between two Si. These reactions missed our thin check against measurements: the lowest energies of reaction were about 1.1 eV (530%) too low, the measured ones lay between our lowest and typical ones, and one of three orders was wrong. In small molecules all four functionals put such tops about 0.2 eV (15%) under CCSD(T)'s, so their agreement doesn't bound the error. A typical value is also unsure by about 0.2 eV (11 to 27%), from the choice of bonds. In films with a metal, a harder search moved values by up to 0.4 eV (about half their size), and a large molecule's typical ones by far more."], "members": [{"member": "Si–CH₃", "note": "It's over 3 bonds.", "r²SCAN+rVV10": -0.67, "r²SCAN": -0.7, "rev-vdW-DF2": -0.61, "PBE0-D3(BJ)": -0.6}, {"member": "Si–O", "note": "It's over 3 bonds.", "r²SCAN+rVV10": 1.03, "r²SCAN": 1.27, "rev-vdW-DF2": 1.03, "PBE0-D3(BJ)": 1.07}], "agreement": {"margin": 0.1, "all methods": {"on_each_member's_sign": {"agree": 2, "disagree": 0}, "on_each_pair's_order": {"agree": 1, "disagree": 0}}, "r²SCAN against r²SCAN+rVV10": {"on_each_member's_sign": {"agree": 2, "disagree": 0}, "on_each_pair's_order": {"agree": 1, "disagree": 0}, "mean_difference": 0.105, "mean_absolute_difference_as_percent_of_the_mean_size": 15.9, "mean_absolute_difference_in_changes_between_members_as_percent_of_their_mean_size": 15.9}, "rev-vdW-DF2 against r²SCAN+rVV10": {"on_each_member's_sign": {"agree": 2, "disagree": 0}, "on_each_pair's_order": {"agree": 1, "disagree": 0}, "mean_difference": 0.03, "mean_absolute_difference_as_percent_of_the_mean_size": 3.5, "mean_absolute_difference_in_changes_between_members_as_percent_of_their_mean_size": 3.5}, "PBE0-D3(BJ) against r²SCAN+rVV10": {"on_each_member's_sign": {"agree": 2, "disagree": 0}, "on_each_pair's_order": {"agree": 1, "disagree": 0}, "mean_difference": 0.055, "mean_absolute_difference_as_percent_of_the_mean_size": 6.5, "mean_absolute_difference_in_changes_between_members_as_percent_of_their_mean_size": 1.8}}}]}